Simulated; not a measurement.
{"formula": "BaZn2(PO4)2", "space_group": "P2_1/c", "property": "point defect", "of": {"defect": "Zn vacancy", "site": ["Zn", "4e", 0.4271, 0.0745, 0.7102]}, "method": {"name": "HSE06 supercell at one k-point, with the atoms held where r²SCAN left them after a search in PBEsol, and corrected for its size", "program": "VASP 6.6.1, with our DFT code for the band gap and the permittivities, and pydefect 0.10.1 for the correction", "known_error": "This sort of defect wasn't checked systematically, but donors' levels deeper than 0.1 eV were 0.3 eV from measured ones on average, and anion vacancies' 0.5 eV; it binds localised holes less deeply than our study in r²SCAN, by up to 2 eV in the widest gaps."}, "notes": ["The remaining notes are on the crystal's structure and ground state.", "The gap in r²SCAN is typically 20 to 30% too narrow, by our tests."], "caution": "Some of these results are doubtful; see the notes after them.", "values": {"stable_charges": null, "transition_levels": null}, "structure": {"cell": {"a": 8.594, "b": 9.773, "c": 9.141, "beta": 91.41}, "sites": [["Ba", "4e", 0.2466, 0.0843, 0.1041], ["Zn", "4e", 0.085, 0.6814, 0.0586], ["Zn", "4e", 0.4271, 0.0745, 0.7102], ["P", "4e", 0.0578, 0.0888, 0.742], ["P", "4e", 0.4528, 0.7029, 0.0734], ["O", "4e", 0.0058, 0.0513, 0.3076], ["O", "4e", 0.045, 0.6328, 0.6294], ["O", "4e", 0.0521, 0.1921, 0.6159], ["O", "4e", 0.226, 0.0799, 0.8042], ["O", "4e", 0.297, 0.6528, 0.0096], ["O", "4e", 0.4216, 0.1933, 0.5443], ["O", "4e", 0.4446, 0.6462, 0.6237], ["O", "4e", 0.4947, 0.1111, 0.2962]], "relaxed_in": "r²SCAN", "starting_structure": "a measured one from the Crystallography Open Database"}, "ground_state": {"method": "r²SCAN", "program": "our DFT code", "energy_above_hull_meV_per_atom": 0, "magnetic_order": "none"}, "notes_on_the_results": {"notes": ["Charges from +4 to −2 were calculated, in a supercell of 104 atoms whose images lie 12.4 Å apart. There, at one mean-value k-point, away from Γ, VASP relaxed 54 defect structures with PBEsol, and then, with r²SCAN, the best at each charge that the defect held. A relaxation stops, often at its first step in the second functional, once it is predicted to gain under 4 meV more in the first or 8 meV in the second, and that gain is counted. One that runs out of steps may have up to 50 meV left. The size correction (after Kumagai and Oba) uses a static permittivity of 6.7 to 7.2 by axis. Of two sites it is on the one that is lowest at a charge of −2, by 0.45 eV in PBEsol. Its other charges were started only there, and on another site its levels may differ.", "VASP then ran HSE06 on five of the defect's structures and on the perfect cell, with the atoms held. Those are the states that were stable in r²SCAN or might become so, and the hybrid hasn't tested any other charge. The valence-band top is the perfect cell's highest level, moved by r²SCAN's step from its k-point to the true top, and the gap of 6.1 eV is HSE06's by our DFT code.", "Its levels in HSE06 aren't settled, since not every run finished soundly.", "Counting from the valence-band top, the study from r²SCAN's energies, in the same gap, has (+2/−1) unsettled at 0.72 eV; (−1/−2) at 2.83 eV. That study's energy at a charge of −1 isn't plain r²SCAN's, whose self-interaction tends to spread a carrier. The trapped hole's energy is taken from its orbital, as calculated in the same structure without that carrier.", "These further numbers aren't settled. By HSE06's own states, at +2, 0, −1 and −2, (+2/0) lies 0.86 eV above the valence-band top, (0/−1) lies 1.60 eV above the valence-band top and (−1/−2) lies 1.86 eV above the valence-band top."]}, "run_times": {"this_property": ["Our DFT code, r²SCAN single point (52 atoms, 16 k-points): 14 s on 16 vCPUs (AMD EPYC).", "Our DFT code, HSE06 single point (52 atoms, 8 k-points): 2.9 min on 32 vCPUs (AMD EPYC).", "Our DFT code, r²SCAN single point with band energies (52 atoms, 36 k-points, bands at 4 k-points): 22 s on 16 vCPUs (AMD EPYC).", "Our DFT code, r²SCAN DFPT Γ-point phonons, permittivity and Born charges with their ground state (52 atoms, 16 k-points, further k-points of its own for the field's response): 4.6 min on 16 vCPUs (AMD EPYC).", "pydefect, finite-size charge corrections, 58 runs: 2 to 5 s each on 4 vCPUs, summing to 2.7 min.", "Its runs, timed or not, include those on the perfect crystal, and the semilocal search for the defect's structures."]}}